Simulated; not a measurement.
{"formula": "LaFeC", "space_group": "C2/m", "property": "electric field gradients and quadrupole couplings", "method": {"name": "r²SCAN", "program": "dft", "known_error": "In our tests on 74 crystals, none a known magnet or with a U, 83 quadrupole couplings lay typically 10% from the measured ones, but small ones can be far off, and in four salts with nearly degenerate d orbitals Fe's Mössbauer splittings were mostly 1.6 to 3 times too large."}, "notes": ["The gradients are for atoms at rest. Vzz is the tensor's principal value of largest size. A coupling is the size of eQVzz/h, for the isotope's tabulated quadrupole moment Q (Stone, IAEA, INDC(NDS)-0833, 2021).", "The gradients are those of the magnetic state, whose order, uneven filling of the orbitals or slight distortion can give a site a gradient or an asymmetry that the structure's symmetry forbids. Where it makes a site's atoms differ, the largest is given. An NQR line leaves out the hyperfine field of that order, which would split it.", "The remaining notes are on the crystal's structure and ground state.", "r²SCAN puts the magnetic metals Cr, Fe and Co too low in energy beside many of their compounds, so one that has been made can seem unstable, most of all where that element is among its competing phases.", "r²SCAN can give a metal moments that are too large, or that the real one lacks, and can choose the wrong order."], "caution": "Some of these results are doubtful; see the notes after them.", "values": {"sites": {"La": {"Vzz_1e21_V_per_m2": -13.1, "asymmetry": 0.67, "Vzz_axis": "along b", "isotope": "139La", "quadrupole_coupling_size_MHz": 65.2, "highest_NQR_line_MHz": 13.3}, "Fe": {"Vzz_1e21_V_per_m2": -7.78, "asymmetry": 0.77}, "C": {"Vzz_1e21_V_per_m2": -1.73, "asymmetry": 0.34}}}, "structure": {"cell": {"a": 11.469, "b": 5.261, "c": 3.707, "beta": 109.2}, "sites": [["La", "4i", 0.1552, 0, 0.3944], ["Fe", "4i", 0.4253, 0, 0.1759], ["C", "4i", 0.3989, 0, 0.6464]], "relaxed_in": "r²SCAN", "starting_structure": "a calculated one from the Alexandria database"}, "ground_state": {"method": "r²SCAN", "program": "dft", "energy_above_hull_meV_per_atom": 87, "magnetic_order": "antiferromagnetic"}, "notes_on_the_results": {"notes": ["At Fe and C, a coarser mesh of k-points may change the gradient by up to a quarter, or by 0.04 × 10²¹ V/m² where it is small."]}, "run_times": {"this_property": ["r²SCAN single point with electric field gradients, 2 runs (12 atoms, spin-polarised): 57 s (480 k-points) and 72 s (972 k-points) on 16 vCPUs (AMD EPYC)."]}}